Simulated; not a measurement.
{"material": "VGe₂ on 4H-SiC(0001)", "family": "contacts to silicon carbide", "design": {"semiconductor": "4H-SiC", "face": "(0001)", "contact": "VGe2"}, "name": "VGe₂ on 4H-SiC(0001)", "semiconductor": "4H-SiC", "semiconductor_face": "(0001)", "contact": "VGe2", "contact_structure": "CrSi₂ type", "contact_space_group": "P6_222", "spin": "none, so any magnetic order is left out", "terminating_element": null, "segregated_element": null, "method": "Periodic cells of alternating semiconductor and contact, each with two interfaces and its own orientation of the contact, which takes the strain. The learned potential PET-MAD chose each cell's endings and arrangement. Our DFT code then relaxed all but the semiconductor's middle in r²SCAN (PAW, 480 eV). A barrier joins r²SCAN's Fermi level to the bulk's HSE06 band edges through the electrostatic potential in that middle, with spin–orbit coupling in the valence edge. It is the named face's, and the interface energy is the mean of that face's and the opposite one's. The interface energy is against the bulk semiconductor and the strained contact, whose strain energy is the learned potential's, at the chemical potentials given, which are in the middle of any range that is left free, and against the pure element for any added atoms. That with no reservoir has each cell at the potentials that favour it least, of those that the two crystals allow. A relaxation has settled once its forces are under 0.12 eV/Å and the next step promises under 0.03 eV, or once they are under 0.35 eV/Å and two steps have gained under 0.03 eV.", "check_against_measurements": {"summary": "This method failed its comparison with measurements on such contacts. Against 8 published barriers of cleanly laid or reacted contacts on bare 6H-SiC, it was 0.39 eV off (root mean square), and 0.18 eV too high on average. Seven more, on oxygen-covered 3C-SiC, were 0.71 eV too low. Over all 15, the difference between two contacts was 0.51 eV off, which is worse than the 0.41 eV of predicting none, and had the right sign in only 12 of 23 pairs that differ by 0.2 eV or more. Most compounds, and interface energies, are unchecked. The calculated gaps are 0.11 to 0.14 eV under the measured ones in Hara's thesis (Kyoto University). So these values are this method's, and aren't known to be a real contact's.", "properties": {}}, "notes": ["on this polar face the barrier is rough, as the potential's slope in the semiconductor's middle is followed in a straight line to the face", "every interface is clean and at 0 K; the search lets the outer 3 to 4 Å of each crystal mix, which for a reactive metal can take up most or all of the contact, as that may be only 11 Å thick", "the search is short and can miss the lowest arrangement, and the barriers have no image lowering or band bending", "the k-mesh is shifted to leave out the zone's centre, so states at a band's very edge aren't sampled; a negative barrier means that the Fermi level lies in the band, and its size is rough", "VASP supplied the band edges' small steps from the k-mesh to the true extrema, and the spin–orbit shift", "the search could add or remove outer atoms, so the element that meets the contact needn't be the one that usually ends this face"], "electron_barrier_eV": 1.38, "hole_barrier_eV": 1.75, "hse06_band_gap_eV": 3.14, "interface_energy_J_per_m2": 2.06, "interface_energy_with_no_reservoir_J_per_m2": 2.13, "values_are": "means over the cells", "cells_without_a_result": 0, "barrier_standard_error_eV": 0.19, "barrier_standard_error_is": "from the 0.27 eV by which such a contact's cells usually scatter", "chemical_potentials_against_the_elements_eV": {"Si": -0.36, "C": -0.36, "V": -0.19, "Ge": -0.1}, "cells": [{"contact_face": "(0001)", "contact_strains_percent": [-1.7, -1.7], "area_angstrom2": 57.4, "formula": "C63Ge39Si63V23", "electron_barrier_eV": 1.39, "hole_barrier_eV": 1.75, "interface_energy_J_per_m2": 2.02, "rough_electron_barrier_at_the_opposite_face_eV": 1.47, "k_mesh": [4, 4, 1], "largest_force_eV_per_angstrom": 0.176, "relaxation_settled": true, "thickest_mixed_layer_angstrom": 0.0, "contact_atoms": 62, "contact_atoms_over_3.6_angstrom_from_the_semiconductors": 45, "structure_from_the_learned_potential": {"lattice_angstrom": [[-1.538, 7.991, 0.0], [-6.152, -5.327, 0.0], [-1.965, -3.581, 38.321]], "species": ["V", "Ge", "Ge", "Ge", "V", "Ge", "V", "Ge", "Ge", "V", "V", "V", "Ge", "Ge", "Ge", "Ge", "V", "C", "C", "C", "C", "C", "C", "C", "Si", "Si", "Si", "Si", "Si", "Si", "Si", "C", "C", "C", "C", "C", "C", "C", "Si", "Si", "Si", "Si", "Si", "Si", "Si", "C", "C", "C", "C", "C", "C", "C", "Si", "Si", "Si", "Si", "Si", "Si", "Si", "C", "C", "C", "C", "C", "C", "C", "Si", "Si", "Si", "Si", "Si", "Si", "Si", "C", "C", "C", "C", "C", "C", "C", "Si", "Si", "Si", "Si", "Si", "Si", "Si", "C", "C", "C", "C", "C", "C", "C", "Si", "Si", "Si", "Si", "Si", "Si", "Si", "C", "C", "C", "C", "C", "C", "C", "Si", "Si", "Si", "Si", "Si", "Si", "Si", "C", "C", "C", "C", "C", "C", "C", "Si", "Si", "Si", "Si", "Si", "Si", "Si", "C", "C", "C", "C", "C", "C", "C", "Si", "Si", "Si", "Si", "Si", "Si", "Si", "V", "Ge", "Ge", "Ge", "Ge", "Ge", "V", "V", "V", "Ge", "V", "V", "Ge", "Ge", "Ge", "Ge", "V", "Ge", "Ge", "Ge", "Ge", "Ge", "Ge", "Ge", "V", "V", "V", "Ge", "Ge", "Ge", "Ge", "Ge", "Ge", "V", "V", "V", "Ge", "Ge", "Ge", "Ge", "Ge", "Ge", "V", "V", "V"], "cartesian_positions_angstrom": [[-1.311, 3.071, -14.656], [-0.802, 0.466, -14.575], [-3.362, 1.253, -14.578], [-3.802, 3.941, -14.571], [-5.905, 2.194, -14.536], [-5.41, -0.563, -14.5], [-2.804, -1.352, -14.471], [-4.83, -3.306, -14.371], [-1.779, 5.612, -14.336], [-3.784, 2.575, -12.49], [-1.944, 7.323, -12.465], [-4.916, -1.89, -12.408], [-3.97, 5.17, -12.358], [-1.062, 2.083, -12.362], [-5.702, 0.828, -12.35], [-3.004, 0.081, -12.249], [-6.186, 3.547, -11.862], [-6.098, -0.019, -10.453], [-3.097, 5.384, -10.454], [-1.581, 2.628, -10.414], [-4.637, 2.704, -10.396], [-7.643, 2.652, -10.393], [-4.65, -2.698, -10.377], [-3.075, -0.012, -10.25], [-1.545, 4.44, -9.922], [-1.511, -0.865, -9.759], [-3.118, 1.782, -9.755], [-4.604, -0.927, -9.747], [-4.613, 4.466, -9.739], [-6.187, -3.563, -9.741], [-6.133, 1.752, -9.736], [-1.538, 4.441, -7.958], [-1.524, -0.892, -7.866], [-3.085, 1.784, -7.864], [-4.622, -0.9, -7.862], [-4.614, 4.448, -7.861], [-6.142, 1.767, -7.86], [-6.162, -3.561, -7.859], [-3.068, 3.56, -7.257], [-6.167, -1.777, -7.257], [-1.533, 6.201, -7.254], [-6.152, 3.55, -7.236], [-3.072, -1.773, -7.235], [-1.545, 0.885, -7.236], [-4.611, 0.882, -7.231], [-1.54, 0.886, -5.345], [-3.07, 3.556, -5.358], [-6.158, -1.774, -5.358], [-1.536, 6.208, -5.357], [-3.076, -1.775, -5.345], [-4.612, 0.886, -5.343], [-6.151, 3.55, -5.347], [-6.154, -3.55, -4.726], [-1.538, 4.439, -4.723], [-4.616, -0.89, -4.724], [-6.153, 1.773, -4.724], [-1.536, -0.891, -4.724], [-3.075, 1.778, -4.724], [-4.611, 4.438, -4.726], [-6.152, -3.552, -2.836], [-1.538, 4.44, -2.836], [-4.614, -0.888, -2.836], [-6.152, 1.776, -2.836], [-1.538, -0.888, -2.836], [-3.076, 1.776, -2.836], [-4.614, 4.44, -2.836], [-4.614, -2.664, -2.205], [-6.152, 0.0, -2.205], [-3.076, 0.0, -2.205], [-4.614, 2.664, -2.205], [0.0, 0.0, -2.205], [-1.538, 2.664, -2.205], [-3.076, 5.327, -2.205], [-4.614, -2.664, -0.312], [-6.152, 0.0, -0.312], [-3.076, 0.0, -0.312], [-4.614, 2.664, -0.312], [0.0, 0.0, -0.312], [-1.538, 2.664, -0.312], [-3.076, 5.327, -0.312], [-6.152, -3.552, 0.312], [-1.538, 4.44, 0.312], [-4.614, -0.888, 0.312], [-6.152, 1.776, 0.312], [-1.538, -0.888, 0.312], [-3.076, 1.776, 0.312], [-4.614, 4.44, 0.312], [-6.152, -3.552, 2.199], [-1.538, 4.44, 2.199], [-4.614, -0.888, 2.199], [-6.152, 1.776, 2.199], [-1.538, -0.888, 2.199], [-3.076, 1.776, 2.199], [-4.614, 4.44, 2.199], [-1.538, 0.888, 2.83], [-3.076, 3.552, 2.83], [-6.152, -1.776, 2.83], [-1.538, 6.215, 2.83], [-3.076, -1.776, 2.83], [-4.614, 0.888, 2.83], [-6.152, 3.552, 2.83], [-1.535, 0.89, 4.729], [-3.076, 3.55, 4.728], [-6.151, -1.774, 4.73], [-1.539, 6.212, 4.729], [-3.074, -1.774, 4.723], [-4.61, 0.89, 4.729], [-6.154, 3.555, 4.728], [-6.153, -3.547, 5.358], [-1.54, 4.434, 5.352], [-4.61, -0.888, 5.348], [-6.153, 1.777, 5.341], [-1.539, -0.886, 5.348], [-3.07, 1.776, 5.354], [-4.614, 4.443, 5.344], [-4.612, 4.447, 7.229], [-4.609, -0.891, 7.236], [-1.542, -0.883, 7.236], [-6.153, 1.778, 7.227], [-1.54, 4.431, 7.251], [-3.067, 1.777, 7.257], [-6.154, -3.545, 7.263], [-4.614, 2.675, 7.841], [-6.145, -0.002, 7.846], [-3.079, 5.338, 7.867], [-1.543, 7.987, 7.862], [-4.603, -2.661, 7.883], [-1.537, 2.663, 7.898], [-3.082, -0.006, 7.887], [-6.152, -0.005, 9.73], [-3.077, 5.354, 9.754], [-4.615, 2.677, 9.727], [-1.539, 7.982, 9.761], [-4.59, -2.673, 9.783], [-3.102, -0.01, 9.788], [-1.536, 2.656, 9.861], [-6.137, 1.769, 10.305], [-1.538, 4.479, 10.355], [-6.112, -3.58, 10.392], [-3.127, 1.771, 10.381], [-4.576, 4.44, 10.444], [-1.551, -0.872, 10.467], [-4.647, -0.9, 10.477], [-1.615, 2.698, 12.242], [-3.031, -1.872, 12.74], [-6.092, 1.747, 12.71], [-5.389, -3.552, 12.799], [-1.904, 5.183, 12.796], [-3.434, 0.908, 12.81], [-4.062, 3.559, 12.913], [-5.452, -0.888, 12.958], [-1.036, -0.207, 12.968], [-2.621, 2.996, 14.838], [-4.832, 1.28, 15.002], [-3.271, 5.686, 15.041], [-5.356, 3.934, 15.018], [-7.351, 2.133, 15.02], [-6.842, -0.53, 15.037], [-4.252, -1.424, 15.041], [-6.356, -3.189, 15.101], [-2.259, 0.371, 15.062], [-1.222, 1.252, 17.239], [-4.287, 4.779, 17.198], [-5.817, 0.382, 17.216], [-2.236, 6.58, 17.21], [-3.752, 2.167, 17.158], [-5.31, -2.288, 17.226], [-3.267, -0.527, 17.245], [-6.343, 3.028, 17.237], [-1.729, 3.912, 17.222], [-3.002, -1.867, 19.4], [-6.097, 1.696, 19.426], [-1.492, 2.592, 19.433], [-5.057, -3.628, 19.416], [-1.978, 5.254, 19.402], [-3.525, 0.831, 19.39], [-0.95, -0.082, 19.41], [-4.03, 3.475, 19.417], [-5.574, -0.964, 19.404], [-7.371, 2.122, 21.666], [-2.784, 2.995, 21.675], [-4.305, -1.418, 21.562], [-2.222, 0.368, 21.576], [-5.308, 3.89, 21.614], [-6.867, -0.532, 21.589], [-6.345, -3.199, 21.592], [-3.246, 5.708, 21.59], [-4.794, 1.256, 21.587]]}, "structure_relaxed_in_r2scan": {"lattice_angstrom": [[-1.538, 7.991, 0.0], [-6.152, -5.327, 0.0], [-1.984, -3.53, 38.424]], "species": ["V", "Ge", "Ge", "Ge", "V", "Ge", "V", "Ge", "Ge", "V", "V", "V", "Ge", "Ge", "Ge", "Ge", "V", "C", "C", "C", "C", "C", "C", "C", "Si", "Si", "Si", "Si", "Si", "Si", "Si", "C", "C", "C", "C", "C", "C", "C", "Si", "Si", "Si", "Si", "Si", "Si", "Si", "C", "C", "C", "C", "C", "C", "C", "Si", "Si", "Si", "Si", "Si", "Si", "Si", "C", "C", "C", "C", "C", "C", "C", "Si", "Si", "Si", "Si", "Si", "Si", "Si", "C", "C", "C", "C", "C", "C", "C", "Si", "Si", "Si", "Si", "Si", "Si", "Si", "C", "C", "C", "C", "C", "C", "C", "Si", "Si", "Si", "Si", "Si", "Si", "Si", "C", "C", "C", "C", "C", "C", "C", "Si", "Si", "Si", "Si", "Si", "Si", "Si", "C", "C", "C", "C", "C", "C", "C", "Si", "Si", "Si", "Si", "Si", "Si", "Si", "C", "C", "C", "C", "C", "C", "C", "Si", "Si", "Si", "Si", "Si", "Si", "Si", "V", "Ge", "Ge", "Ge", "Ge", "Ge", "V", "V", "V", "Ge", "V", "V", "Ge", "Ge", "Ge", "Ge", "V", "Ge", "Ge", "Ge", "Ge", "Ge", "Ge", "Ge", "V", "V", "V", "Ge", "Ge", "Ge", "Ge", "Ge", "Ge", "V", "V", "V", "Ge", "Ge", "Ge", "Ge", "Ge", "Ge", "V", "V", "V"], "cartesian_positions_angstrom": [[-1.249, 3.068, -14.674], [-0.774, 0.443, -14.546], [-3.325, 1.266, -14.611], [-3.741, 3.974, -14.596], [-5.88, 2.185, -14.527], [-5.415, -0.53, -14.521], [-2.838, -1.367, -14.416], [-4.808, -3.298, -14.404], [-1.728, 5.618, -14.305], [-3.767, 2.595, -12.55], [-1.938, 7.314, -12.419], [-4.925, -1.907, -12.454], [-3.978, 5.134, -12.35], [-1.035, 2.091, -12.359], [-5.679, 0.818, -12.326], [-2.994, 0.136, -12.256], [-6.218, 3.527, -11.909], [-6.108, 0.002, -10.44], [-3.102, 5.379, -10.447], [-1.572, 2.632, -10.407], [-4.637, 2.7, -10.407], [-7.655, 2.657, -10.379], [-4.647, -2.687, -10.384], [-3.075, -0.02, -10.264], [-1.55, 4.443, -9.916], [-1.519, -0.87, -9.748], [-3.116, 1.784, -9.766], [-4.605, -0.925, -9.749], [-4.616, 4.462, -9.745], [-6.184, -3.55, -9.734], [-6.14, 1.766, -9.728], [-1.538, 4.445, -7.952], [-1.529, -0.89, -7.861], [-3.085, 1.782, -7.87], [-4.623, -0.894, -7.862], [-4.616, 4.448, -7.862], [-6.143, 1.772, -7.853], [-6.16, -3.558, -7.854], [-3.068, 3.56, -7.261], [-6.166, -1.773, -7.256], [-1.536, 6.205, -7.252], [-6.153, 3.553, -7.234], [-3.076, -1.772, -7.236], [-1.545, 0.887, -7.237], [-4.61, 0.886, -7.233], [-1.542, 0.888, -5.344], [-3.072, 3.556, -5.358], [-6.16, -1.773, -5.355], [-1.537, 6.209, -5.353], [-3.077, -1.774, -5.344], [-4.613, 0.887, -5.342], [-6.152, 3.552, -5.344], [-6.155, -3.549, -4.726], [-1.539, 4.44, -4.723], [-4.617, -0.888, -4.725], [-6.153, 1.773, -4.725], [-1.537, -0.889, -4.725], [-3.076, 1.779, -4.725], [-4.612, 4.44, -4.726], [-6.152, -3.552, -2.836], [-1.538, 4.44, -2.836], [-4.614, -0.888, -2.836], [-6.152, 1.776, -2.836], [-1.538, -0.888, -2.836], [-3.076, 1.776, -2.836], [-4.614, 4.44, -2.836], [-4.614, -2.664, -2.205], [-6.152, 0.0, -2.205], [-3.076, 0.0, -2.205], [-4.614, 2.664, -2.205], [0.0, 0.0, -2.205], [-1.538, 2.664, -2.205], [-3.076, 5.327, -2.205], [-4.614, -2.664, -0.312], [-6.152, 0.0, -0.312], [-3.076, 0.0, -0.312], [-4.614, 2.664, -0.312], [0.0, 0.0, -0.312], [-1.538, 2.664, -0.312], [-3.076, 5.327, -0.312], [-6.152, -3.552, 0.312], [-1.538, 4.44, 0.312], [-4.614, -0.888, 0.312], [-6.152, 1.776, 0.312], [-1.538, -0.888, 0.312], [-3.076, 1.776, 0.312], [-4.614, 4.44, 0.312], [-6.152, -3.552, 2.199], [-1.538, 4.44, 2.199], [-4.614, -0.888, 2.199], [-6.152, 1.776, 2.199], [-1.538, -0.888, 2.199], [-3.076, 1.776, 2.199], [-4.614, 4.44, 2.199], [-1.538, 0.888, 2.83], [-3.076, 3.552, 2.83], [-6.152, -1.776, 2.83], [-1.538, 6.215, 2.83], [-3.076, -1.776, 2.83], [-4.614, 0.888, 2.83], [-6.152, 3.552, 2.83], [-1.536, 0.882, 4.725], [-3.079, 3.542, 4.724], [-6.153, -1.784, 4.727], [-1.542, 6.204, 4.723], [-3.076, -1.781, 4.721], [-4.614, 0.879, 4.727], [-6.156, 3.547, 4.725], [-6.154, -3.557, 5.359], [-1.542, 4.426, 5.348], [-4.613, -0.9, 5.35], [-6.157, 1.767, 5.339], [-1.54, -0.894, 5.347], [-3.072, 1.765, 5.35], [-4.617, 4.434, 5.343], [-4.617, 4.429, 7.224], [-4.615, -0.912, 7.237], [-1.542, -0.898, 7.233], [-6.159, 1.759, 7.218], [-1.546, 4.416, 7.242], [-3.071, 1.757, 7.247], [-6.154, -3.563, 7.268], [-4.62, 2.652, 7.833], [-6.152, -0.02, 7.845], [-3.086, 5.322, 7.862], [-1.543, 7.968, 7.868], [-4.601, -2.683, 7.899], [-1.543, 2.646, 7.888], [-3.085, -0.029, 7.885], [-6.162, -0.022, 9.728], [-3.086, 5.325, 9.737], [-4.618, 2.642, 9.705], [-1.536, 7.96, 9.781], [-4.585, -2.699, 9.8], [-3.1, -0.04, 9.776], [-1.539, 2.635, 9.854], [-6.125, 1.744, 10.321], [-1.553, 4.466, 10.336], [-6.109, -3.598, 10.403], [-3.137, 1.736, 10.356], [-4.558, 4.392, 10.477], [-1.561, -0.91, 10.467], [-4.658, -0.917, 10.502], [-1.686, 2.745, 12.21], [-3.028, -1.848, 12.766], [-6.072, 1.896, 12.712], [-5.467, -3.442, 12.842], [-1.852, 5.195, 12.808], [-3.433, 0.974, 12.793], [-4.003, 3.616, 12.978], [-5.349, -0.776, 12.99], [-1.031, -0.18, 13.019], [-2.596, 3.055, 14.882], [-4.821, 1.353, 15.005], [-3.254, 5.764, 15.025], [-5.336, 4.014, 15.046], [-7.331, 2.195, 15.06], [-6.821, -0.473, 15.076], [-4.23, -1.357, 15.098], [-6.342, -3.122, 15.161], [-2.244, 0.456, 15.092], [-1.213, 1.309, 17.298], [-4.273, 4.843, 17.243], [-5.809, 0.443, 17.266], [-2.221, 6.64, 17.252], [-3.74, 2.231, 17.213], [-5.289, -2.229, 17.292], [-3.247, -0.468, 17.306], [-6.334, 3.094, 17.284], [-1.698, 3.973, 17.282], [-2.99, -1.825, 19.469], [-6.093, 1.747, 19.491], [-1.485, 2.648, 19.497], [-5.04, -3.576, 19.486], [-1.973, 5.314, 19.472], [-3.519, 0.89, 19.45], [-0.94, -0.035, 19.47], [-4.03, 3.527, 19.483], [-5.567, -0.909, 19.471], [-7.376, 2.178, 21.752], [-2.784, 3.042, 21.764], [-4.289, -1.363, 21.638], [-2.212, 0.436, 21.645], [-5.3, 3.938, 21.712], [-6.846, -0.477, 21.677], [-6.339, -3.143, 21.662], [-3.247, 5.752, 21.707], [-4.778, 1.302, 21.658]]}}, {"contact_face": "(0001)", "contact_strains_percent": [-1.7, -1.7], "area_angstrom2": 57.4, "formula": "C63Ge51Si63V27", "electron_barrier_eV": 1.38, "hole_barrier_eV": 1.75, "interface_energy_J_per_m2": 2.11, "rough_electron_barrier_at_the_opposite_face_eV": 2.03, "k_mesh": [4, 4, 1], "largest_force_eV_per_angstrom": 0.082, "relaxation_settled": true, "thickest_mixed_layer_angstrom": 0.0, "contact_atoms": 78, "contact_atoms_over_3.6_angstrom_from_the_semiconductors": 62, "structure_from_the_learned_potential": {"lattice_angstrom": [[-1.538, -7.991, 0.0], [6.152, -5.327, 0.0], [-1.891, 4.395, 42.631]], "species": ["V", "Ge", "Ge", "V", "V", "Ge", "Ge", "Ge", "V", "V", "Ge", "Ge", "Ge", "Ge", "Ge", "C", "C", "C", "C", "C", "C", "C", "Si", "Si", "Si", "Si", "Si", "Si", "Si", "C", "C", "C", "C", "C", "C", "C", "Si", "Si", "Si", "Si", "Si", "Si", "Si", "C", "C", "C", "C", "C", "C", "C", "Si", "Si", "Si", "Si", "Si", "Si", "Si", "C", "C", "C", "C", "C", "C", "C", "Si", "Si", "Si", "Si", "Si", "Si", "Si", "C", "C", "C", "C", "C", "C", "C", "Si", "Si", "Si", "Si", "Si", "Si", "Si", "C", "C", "C", "C", "C", "C", "C", "Si", "Si", "Si", "Si", "Si", "Si", "Si", "C", "C", "C", "C", "C", "C", "C", "Si", "Si", "Si", "Si", "Si", "Si", "Si", "C", "C", "C", "C", "C", "C", "C", "Si", "Si", "Si", "Si", "Si", "Si", "Si", "C", "C", "C", "C", "C", "C", "C", "Si", "Si", "Si", "Si", "Si", "Si", "Si", "V", "Ge", "Ge", "Ge", "Ge", "Ge", "V", "V", "V", "Ge", "V", "V", "Ge", "Ge", "Ge", "Ge", "V", "Ge", "Ge", "Ge", "Ge", "Ge", "Ge", "Ge", "V", "V", "V", "Ge", "Ge", "Ge", "Ge", "Ge", "Ge", "V", "V", "V", "Ge", "Ge", "Ge", "Ge", "Ge", "Ge", "V", "V", "V", "Ge", "Ge", "Ge", "Ge", "Ge", "Ge", "V", "V", "V", "Ge", "Ge", "Ge", "Ge", "Ge", "Ge", "V", "V", "V"], "cartesian_positions_angstrom": [[6.039, -5.306, -14.631], [4.857, -10.737, -14.524], [-0.396, -2.548, -14.499], [1.32, -4.56, -14.437], [3.129, -8.738, -14.428], [3.515, -6.197, -14.321], [0.902, -7.136, -14.264], [2.988, -2.638, -14.384], [3.32, -10.698, -12.566], [1.199, -2.622, -12.56], [3.201, -4.628, -12.392], [1.423, -8.738, -12.31], [-0.046, -5.006, -12.278], [4.578, -8.361, -12.264], [-1.414, -8.072, -12.261], [3.073, -5.304, -10.441], [3.095, -10.657, -10.436], [1.507, -2.661, -10.424], [1.54, -8.033, -10.39], [0.021, -5.332, -10.325], [4.58, -7.988, -10.312], [-1.522, -7.986, -10.32], [1.562, -6.237, -9.838], [3.067, -3.517, -9.807], [4.588, -6.201, -9.792], [4.604, -11.521, -9.768], [3.063, -8.916, -9.753], [0.014, -3.534, -9.744], [0.006, -8.914, -9.744], [1.55, -6.225, -7.912], [3.073, -3.55, -7.891], [4.607, -6.21, -7.89], [4.613, -11.541, -7.871], [3.07, -8.89, -7.858], [-0.001, -8.883, -7.858], [-0.003, -3.55, -7.855], [1.542, -4.447, -7.261], [4.609, -4.437, -7.253], [0.007, -7.101, -7.256], [3.075, -7.108, -7.252], [-0.006, -1.772, -7.24], [1.535, -9.775, -7.236], [4.612, -9.77, -7.235], [1.54, -4.443, -5.356], [-0.003, -1.774, -5.345], [4.614, -4.44, -5.352], [1.537, -9.771, -5.342], [0.004, -7.103, -5.355], [4.614, -9.768, -5.342], [3.075, -7.104, -5.352], [3.076, -3.555, -4.727], [-0.0, -8.879, -4.728], [4.615, -11.545, -4.729], [3.075, -8.88, -4.726], [1.539, -6.216, -4.729], [0.002, -3.553, -4.729], [4.611, -6.215, -4.727], [3.076, -3.552, -2.836], [0.0, -8.879, -2.836], [4.614, -11.543, -2.836], [3.076, -8.879, -2.836], [1.538, -6.215, -2.836], [0.0, -3.552, -2.836], [4.614, -6.215, -2.836], [3.076, -10.655, -2.205], [1.538, -7.991, -2.205], [0.0, -5.327, -2.205], [4.614, -7.991, -2.205], [3.076, -5.327, -2.205], [1.538, -2.664, -2.205], [0.0, 0.0, -2.205], [3.076, -10.655, -0.312], [1.538, -7.991, -0.312], [0.0, -5.327, -0.312], [4.614, -7.991, -0.312], [3.076, -5.327, -0.312], [1.538, -2.664, -0.312], [0.0, 0.0, -0.312], [3.076, -3.552, 0.312], [0.0, -8.879, 0.312], [4.614, -11.543, 0.312], [3.076, -8.879, 0.312], [1.538, -6.215, 0.312], [0.0, -3.552, 0.312], [4.614, -6.215, 0.312], [3.076, -3.552, 2.199], [0.0, -8.879, 2.199], [4.614, -11.543, 2.199], [3.076, -8.879, 2.199], [1.538, -6.215, 2.199], [0.0, -3.552, 2.199], [4.614, -6.215, 2.199], [1.538, -4.44, 2.83], [0.0, -1.776, 2.83], [4.614, -4.44, 2.83], [1.538, -9.767, 2.83], [0.0, -7.103, 2.83], [4.614, -9.767, 2.83], [3.076, -7.103, 2.83], [1.54, -4.441, 4.73], [0.003, -1.771, 4.729], [4.614, -4.44, 4.723], [1.538, -9.764, 4.73], [0.003, -7.099, 4.728], [4.61, -9.764, 4.729], [3.077, -7.104, 4.729], [3.08, -3.551, 5.348], [0.005, -8.872, 5.352], [4.611, -11.543, 5.344], [3.072, -8.877, 5.359], [1.542, -6.218, 5.355], [-0.001, -3.549, 5.341], [4.613, -6.213, 5.349], [4.611, -11.545, 7.23], [3.083, -3.549, 7.236], [-0.0, -3.548, 7.228], [4.609, -6.211, 7.238], [0.007, -8.869, 7.251], [3.072, -8.878, 7.265], [1.545, -6.219, 7.257], [1.545, -2.665, 7.845], [-0.007, -5.329, 7.842], [6.142, -5.326, 7.869], [4.617, -7.982, 7.863], [3.082, -10.663, 7.885], [1.54, -7.987, 7.897], [3.081, -5.314, 7.888], [1.542, -2.659, 9.729], [6.13, -5.336, 9.756], [-0.009, -5.33, 9.726], [4.622, -7.983, 9.764], [3.097, -10.669, 9.785], [3.073, -5.298, 9.788], [1.546, -7.989, 9.86], [0.016, -3.559, 10.306], [-0.035, -8.898, 10.356], [3.12, -8.895, 10.394], [1.518, -6.168, 10.38], [4.634, -11.571, 10.448], [4.596, -6.209, 10.465], [3.071, -3.514, 10.474], [1.461, -7.956, 12.242], [0.026, -3.604, 12.711], [4.693, -4.439, 12.738], [3.444, -9.561, 12.805], [0.684, -0.945, 12.795], [2.079, -5.483, 12.813], [-0.538, -6.256, 12.92], [2.636, -2.818, 12.954], [4.252, -7.008, 12.964], [0.672, -7.233, 14.842], [1.058, -4.464, 15.008], [5.706, -5.355, 15.037], [4.655, -10.659, 15.031], [5.206, -8.035, 15.021], [1.612, -1.816, 15.031], [3.696, -3.604, 15.036], [2.626, -8.897, 15.102], [3.127, -6.241, 15.052], [4.44, -5.806, 17.218], [-0.189, -4.933, 17.201], [1.34, -9.361, 17.229], [3.928, -8.46, 17.228], [-0.664, -7.569, 17.166], [2.371, -4.029, 17.204], [0.324, -2.258, 17.241], [1.857, -6.694, 17.223], [3.397, -11.13, 17.243], [1.604, -8.026, 19.414], [4.681, -4.475, 19.406], [0.064, -3.586, 19.412], [0.592, -0.904, 19.398], [2.128, -5.357, 19.403], [3.666, -9.791, 19.417], [4.171, -7.133, 19.419], [-0.442, -6.246, 19.413], [2.633, -2.696, 19.417], [5.186, -8.026, 21.621], [0.575, -7.137, 21.603], [3.659, -3.587, 21.6], [3.141, -6.244, 21.601], [4.688, -10.686, 21.605], [1.612, -1.802, 21.614], [2.629, -8.91, 21.608], [5.699, -5.364, 21.593], [1.098, -4.466, 21.593], [4.41, -5.824, 23.795], [-0.171, -4.875, 23.772], [1.359, -9.328, 23.842], [3.898, -8.499, 23.847], [-0.72, -7.619, 23.771], [2.39, -4.008, 23.793], [0.325, -2.25, 23.801], [1.859, -6.681, 23.773], [3.4, -11.137, 23.774], [1.51, -7.94, 26.046], [4.705, -4.5, 25.973], [0.037, -3.576, 26.062], [0.606, -0.93, 26.057], [2.096, -5.326, 25.968], [3.749, -9.876, 26.062], [4.157, -7.138, 25.988], [-0.448, -6.244, 25.824], [2.648, -2.69, 25.997]]}, "structure_relaxed_in_r2scan": {"lattice_angstrom": [[-1.538, -7.991, 0.0], [6.152, -5.327, 0.0], [-1.858, 4.331, 42.725]], "species": ["V", "Ge", "Ge", "V", "V", "Ge", "Ge", "Ge", "V", "V", "Ge", "Ge", "Ge", "Ge", "Ge", "C", "C", "C", "C", "C", "C", "C", "Si", "Si", "Si", "Si", "Si", "Si", "Si", "C", "C", "C", "C", "C", "C", "C", "Si", "Si", "Si", "Si", "Si", "Si", "Si", "C", "C", "C", "C", "C", "C", "C", "Si", "Si", "Si", "Si", "Si", "Si", "Si", "C", "C", "C", "C", "C", "C", "C", "Si", "Si", "Si", "Si", "Si", "Si", "Si", "C", "C", "C", "C", "C", "C", "C", "Si", "Si", "Si", "Si", "Si", "Si", "Si", "C", "C", "C", "C", "C", "C", "C", "Si", "Si", "Si", "Si", "Si", "Si", "Si", "C", "C", "C", "C", "C", "C", "C", "Si", "Si", "Si", "Si", "Si", "Si", "Si", "C", "C", "C", "C", "C", "C", "C", "Si", "Si", "Si", "Si", "Si", "Si", "Si", "C", "C", "C", "C", "C", "C", "C", "Si", "Si", "Si", "Si", "Si", "Si", "Si", "V", "Ge", "Ge", "Ge", "Ge", "Ge", "V", "V", "V", "Ge", "V", "V", "Ge", "Ge", "Ge", "Ge", "V", "Ge", "Ge", "Ge", "Ge", "Ge", "Ge", "Ge", "V", "V", "V", "Ge", "Ge", "Ge", "Ge", "Ge", "Ge", "V", "V", "V", "Ge", "Ge", "Ge", "Ge", "Ge", "Ge", "V", "V", "V", "Ge", "Ge", "Ge", "Ge", "Ge", "Ge", "V", "V", "V", "Ge", "Ge", "Ge", "Ge", "Ge", "Ge", "V", "V", "V"], "cartesian_positions_angstrom": [[5.977, -5.227, -14.619], [4.793, -10.697, -14.445], [-0.389, -2.511, -14.477], [1.251, -4.572, -14.456], [3.124, -8.695, -14.406], [3.418, -6.193, -14.295], [0.872, -7.112, -14.202], [2.876, -2.555, -14.493], [3.156, -10.574, -12.556], [1.285, -2.69, -12.554], [3.204, -4.63, -12.382], [1.429, -8.711, -12.246], [-0.003, -4.967, -12.269], [4.622, -8.342, -12.234], [-1.282, -8.278, -12.275], [3.092, -5.303, -10.436], [3.089, -10.631, -10.432], [1.513, -2.673, -10.396], [1.536, -8.023, -10.358], [0.019, -5.335, -10.344], [4.587, -7.985, -10.302], [-1.511, -7.99, -10.353], [1.565, -6.228, -9.828], [3.072, -3.514, -9.795], [4.608, -6.199, -9.79], [4.603, -11.526, -9.793], [3.071, -8.902, -9.73], [0.019, -3.536, -9.734], [-0.0, -8.918, -9.728], [1.551, -6.22, -7.907], [3.08, -3.551, -7.884], [4.614, -6.208, -7.887], [4.616, -11.542, -7.885], [3.072, -8.886, -7.847], [0.003, -8.885, -7.85], [-0.004, -3.555, -7.851], [1.546, -4.445, -7.256], [4.616, -4.436, -7.253], [0.007, -7.099, -7.259], [3.078, -7.102, -7.251], [-0.004, -1.774, -7.239], [1.538, -9.775, -7.23], [4.613, -9.774, -7.236], [1.541, -4.443, -5.353], [-0.003, -1.775, -5.345], [4.616, -4.439, -5.352], [1.538, -9.771, -5.338], [0.004, -7.101, -5.354], [4.614, -9.77, -5.342], [3.077, -7.102, -5.351], [3.077, -3.555, -4.726], [-0.0, -8.878, -4.728], [4.616, -11.544, -4.727], [3.076, -8.88, -4.726], [1.54, -6.216, -4.728], [0.001, -3.554, -4.728], [4.613, -6.214, -4.727], [3.076, -3.552, -2.836], [0.0, -8.879, -2.836], [4.614, -11.543, -2.836], [3.076, -8.879, -2.836], [1.538, -6.215, -2.836], [0.0, -3.552, -2.836], [4.614, -6.215, -2.836], [3.076, -10.655, -2.205], [1.538, -7.991, -2.205], [0.0, -5.327, -2.205], [4.614, -7.991, -2.205], [3.076, -5.327, -2.205], [1.538, -2.664, -2.205], [0.0, 0.0, -2.205], [3.076, -10.655, -0.312], [1.538, -7.991, -0.312], [0.0, -5.327, -0.312], [4.614, -7.991, -0.312], [3.076, -5.327, -0.312], [1.538, -2.664, -0.312], [0.0, 0.0, -0.312], [3.076, -3.552, 0.312], [0.0, -8.879, 0.312], [4.614, -11.543, 0.312], [3.076, -8.879, 0.312], [1.538, -6.215, 0.312], [0.0, -3.552, 0.312], [4.614, -6.215, 0.312], [3.076, -3.552, 2.199], [0.0, -8.879, 2.199], [4.614, -11.543, 2.199], [3.076, -8.879, 2.199], [1.538, -6.215, 2.199], [0.0, -3.552, 2.199], [4.614, -6.215, 2.199], [1.538, -4.44, 2.83], [0.0, -1.776, 2.83], [4.614, -4.44, 2.83], [1.538, -9.767, 2.83], [0.0, -7.103, 2.83], [4.614, -9.767, 2.83], [3.076, -7.103, 2.83], [1.542, -4.434, 4.729], [0.004, -1.764, 4.725], [4.615, -4.434, 4.722], [1.54, -9.76, 4.729], [0.004, -7.094, 4.725], [4.612, -9.759, 4.727], [3.079, -7.1, 4.727], [3.082, -3.545, 5.349], [0.006, -8.866, 5.346], [4.613, -11.536, 5.34], [3.075, -8.872, 5.356], [1.545, -6.211, 5.348], [0.001, -3.54, 5.337], [4.613, -6.208, 5.346], [4.616, -11.532, 7.222], [3.088, -3.537, 7.239], [0.002, -3.532, 7.217], [4.612, -6.201, 7.234], [0.008, -8.857, 7.243], [3.077, -8.867, 7.267], [1.551, -6.206, 7.247], [1.546, -2.651, 7.844], [0.0, -5.312, 7.827], [6.143, -5.311, 7.86], [4.624, -7.969, 7.865], [3.091, -10.655, 7.892], [1.54, -7.974, 7.883], [3.088, -5.302, 7.889], [1.543, -2.638, 9.728], [6.136, -5.31, 9.737], [0.008, -5.303, 9.696], [4.632, -7.969, 9.78], [3.112, -10.66, 9.79], [3.088, -5.281, 9.788], [1.551, -7.97, 9.849], [0.032, -3.552, 10.318], [-0.043, -8.872, 10.329], [3.125, -8.892, 10.376], [1.526, -6.135, 10.357], [4.677, -11.555, 10.471], [4.612, -6.182, 10.476], [3.073, -3.487, 10.505], [1.359, -7.874, 12.191], [-0.063, -3.672, 12.715], [4.743, -4.419, 12.775], [3.3, -9.436, 12.804], [0.712, -1.0, 12.807], [2.102, -5.486, 12.82], [-0.482, -6.332, 12.92], [2.667, -2.937, 12.993], [4.298, -6.987, 13.062], [0.629, -7.311, 14.863], [1.041, -4.504, 15.021], [5.671, -5.466, 15.056], [4.649, -10.717, 15.028], [5.196, -8.106, 15.085], [1.603, -1.877, 15.067], [3.701, -3.656, 15.091], [2.604, -8.945, 15.146], [3.064, -6.303, 15.096], [4.412, -5.852, 17.27], [-0.21, -4.981, 17.24], [1.318, -9.402, 17.284], [3.904, -8.511, 17.288], [-0.69, -7.613, 17.216], [2.35, -4.072, 17.255], [0.304, -2.297, 17.282], [1.837, -6.747, 17.281], [3.384, -11.168, 17.287], [1.578, -8.072, 19.474], [4.657, -4.518, 19.468], [0.04, -3.632, 19.467], [0.578, -0.948, 19.458], [2.113, -5.394, 19.461], [3.65, -9.832, 19.479], [4.157, -7.173, 19.473], [-0.466, -6.293, 19.471], [2.613, -2.744, 19.473], [5.171, -8.063, 21.688], [0.572, -7.176, 21.668], [3.645, -3.627, 21.675], [3.129, -6.274, 21.673], [4.666, -10.719, 21.67], [1.6, -1.838, 21.684], [2.62, -8.945, 21.678], [5.683, -5.401, 21.656], [1.092, -4.502, 21.661], [4.402, -5.864, 23.899], [-0.178, -4.894, 23.834], [1.352, -9.36, 23.934], [3.884, -8.529, 23.932], [-0.739, -7.671, 23.827], [2.371, -4.044, 23.9], [0.317, -2.289, 23.888], [1.833, -6.697, 23.87], [3.406, -11.19, 23.87], [1.468, -7.972, 26.15], [4.681, -4.528, 26.066], [0.018, -3.63, 26.163], [0.6, -0.961, 26.146], [2.108, -5.362, 26.083], [3.74, -9.888, 26.16], [4.108, -7.22, 26.161], [-0.473, -6.283, 25.846], [2.671, -2.694, 26.147]]}}], "notes_on_the_results": {"notes": ["the search could add or remove atoms at the chemical potentials given, as if from a reservoir, and the interface energy includes what that gained; had the two crystals been their only source, with pure elements left over, the same cells would give 2.13 J/m², or less if those elements reacted in turn"]}, "run_times": ["structure search with the learned potential PET-MAD, 3 runs (188 to 231 atoms): 632 to 1,428 s each on 16 vCPUs (AMD EPYC).", "r²SCAN relaxation in our DFT code, 2 runs (188 to 204 atoms): 251 to 287 s each on 16 vCPUs (AMD EPYC).", "r²SCAN single point in our DFT code (188 atoms): 712 s on 16 vCPUs (AMD EPYC).", "r²SCAN single point in our DFT code (204 atoms): 252 s on 16 vCPUs (AMD EPYC)."]}